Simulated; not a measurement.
{"formula": "MnFe", "space_group": "Imma", "property": "Bader charges", "method": {"name": "r²SCAN, with Bader's analysis of the density", "program": "our DFT code", "known_error": "In our tests on over 100 crystals, our DFT code's and VASP's mean charges of an element differed by 0.01 e in the median, and by about 0.3 e at most, in perchlorates, where our DFT code's match a calculation with all the electrons."}, "notes": ["A Bader charge is not an oxidation state: in a salt it's usually smaller, and in an alloy it also counts how the atoms share the space.", "Our own script averages the atoms' charges, and gives any maximum of the density on a bond between two like atoms of a non-metal or metalloid to those atoms.", "Electrons between the atoms, as in an electride, count as an atom's unless the density has a maximum there.", "The remaining notes are on the crystal's structure and ground state.", "r²SCAN puts the magnetic metals Cr, Fe and Co too low in energy beside many of their compounds, so one that has been made can seem unstable, most of all where that element is among its competing phases.", "A non-collinear magnetic order, of which none was calculated, may be lower.", "r²SCAN can give a metal moments that are too large, or that the real one lacks, and can choose the wrong order.", "r²SCAN's large moments on Mn made several metals' volumes over 5% too large in our tests."], "caution": "The crystal's structure or ground state is in some doubt; see the notes after the results.", "values": {"mean_charges_e": {"Mn": 0.18, "Fe": -0.18}, "mean_basin_volumes_Å3": {"Mn": 12.4, "Fe": 13.2}}, "structure": {"cell": {"a": 4.107, "b": 4.163, "c": 6.004}, "sites": [["Mn", "4e", 0, 0.25, 0.1141], ["Fe", "4e", 0, 0.25, 0.6293]], "relaxed_in": "r²SCAN", "starting_structure": "a calculated one from the Alexandria database"}, "ground_state": {"method": "r²SCAN", "program": "our DFT code", "energy_above_hull_meV_per_atom": 108, "magnetic_order": "antiferromagnetic"}, "notes_on_the_results": {"notes": ["The remaining notes are on the crystal's structure and ground state.", "The crystal's relaxation moved far from the starting structure.", "The crystal's relaxation began in space group Pnma with 8 atoms in the primitive cell, and ended within 0.03 Å of the higher symmetry of space group Imma."]}, "run_times": {"this_property": ["Our DFT code, r²SCAN single point with Bader charges (8 atoms, 840 k-points, spin-polarised): 41 s on 16 vCPUs (AMD EPYC)."]}}